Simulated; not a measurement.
{"formula": "Ba2Au6ZnAl", "space_group": "R-3m", "property": "Mössbauer parameters", "of": {"nucleus": "197Au"}, "method": {"name": "r²SCAN", "program": "dft", "known_error": "Those of linear gold(I) were 11 to 38% too small, and those of square-planar gold(III) up to 1.9 mm/s off, most of all where the measured one is near zero."}, "notes": ["Spin–orbit coupling is left out, which can move the gradients at and beside Au. In our tests it moved some heavy elements' by next to nothing, and Bi's in Bi₂Se₃ by over half.", "The line was fitted to shifts from −1.47 to +2.45 mm/s, so one outside that range may be further off."], "structure": {"cell": {"a": 6.86, "c": 17.914}, "sites": [["Ba", "6c", 0, 0, 0.2821], ["Au", "18h", 0.1399, 0.8601, 0.1105], ["Zn", "3a", 0, 0, 0], ["Al", "3b", 0, 0, 0.5]], "relaxed_in": "r²SCAN", "starting_structure": "a calculated one from the Alexandria database"}, "values": {"sites": {"Au": {"isomer_shift_mm_per_s": null, "quadrupole_splitting_mm_per_s": -2.31, "Vzz_1e21_V_per_m2": -21.4, "asymmetry": 0.33, "Vzz_axis": "towards a neighbouring Al"}}}, "ground_state": {"method": "r²SCAN", "program": "dft", "energy_above_hull_meV_per_atom": 53, "magnetic_order": "none"}, "notes_on_the_results": {"notes": ["The parameters are for atoms at rest. Velocities are for the γ ray of 77.3 keV. The splitting has the sign of eQVzz, for the ground level's tabulated quadrupole moment Q of +547 mb (Stone, IAEA, INDC(NDS)-0833, 2021).", "At Au the isomer shift comes out as +4.74 mm/s.", "By Löwdin's projections in the DFT code, Au's d orbitals hold 9.73 electrons, and dxy + dx²−y² − (dxz + dyz)/2 − dz² is +0.06, with z along the axis of Vzz. These counts move charge from anions to cations, so they compare only between sites with like neighbours, and to about 0.03 electron. A positive imbalance makes Vzz more positive, but uneven p orbitals, which aren't counted, often outweigh it.", "The isomer shift is against a source in Pt, from the density at the nucleus by a straight line that is fitted to the measured shifts of 12 sites. It misses those by nearly a fifth of their range, so the shift isn't given as a value."]}, "run_times": {"this_property": ["r²SCAN single point with electric field gradients (10 atoms, 12×12×12 k-mesh): 1.9 min on 4 vCPUs (Intel Xeon).", "r²SCAN single point with electric field gradients on a coarser k-mesh as a check (10 atoms, 800 k-points): 38 s on 4 vCPUs (Intel Xeon).", "r²SCAN single point (10 atoms, 7×7×7 k-mesh): 28 s on 4 vCPUs (AMD EPYC).", "Together these used 12 vCPU-minutes."]}}